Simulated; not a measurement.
{"film": "organosilicate glass (SiCOH) with CH₂ as a quarter of its bridges", "guest": "Na", "charge": "0", "method": "Plane-wave PAW DFT in our DFT code, at Γ, in fixed periodic cells with one added atom of the guest. Many starts were proposed by a learned potential, and r²SCAN found every structure here, with a cutoff of 330 eV, coarse grids and a held total spin. Energies are single points at those structures, with a free spin and the program's search for lower electronic states, in r²SCAN, r²SCAN+rVV10 and PBEsol at 570 eV, and in HSE06 and DD-PBE0 at 510 eV. (The cutoffs are smooth, and the program's warnings quote their upper ends, 10% higher.) Another method may prefer another site, spin or path than r²SCAN's. DD-PBE0 is PBE0 with 1/ε∞ of exact exchange, here 0.44. A full shell with a wide gap was tested for a magnetic state only in r²SCAN. There is no spin–orbit coupling, and no thermal or zero-point term. A cell's highest filled and lowest empty Kohn–Sham levels are given where they lie at the guest, shifted for its images, which can put them outside the gap.", "cells": "The film is modelled by 5 periodic cells, with no surface, which were chosen from 12 for a low energy and a wide gap. Each was built from chosen groups, with no dangling bond, by Wooten, Winer and Weaire's bond switching on our own rough springs, at a chosen 1.75 g/cm³, so its chemistry is assumed, and a deposited film has more defects. The learned potential PET-MAD-S 1.6 then relaxed each, with or without a brief anneal, and kept whichever of 50 or more local disturbances lowered it, and r²SCAN+rVV10 relaxed it to zero stress. This record uses 3 of them.", "check_against_measurements": "This film and charge haven't been checked. In the method's main check, which it missed, singly charged ions' barriers in SiO₂ and As₂Se₃ were about a quarter too low. Six looser comparisons were from 56% too low to 31% too high, and four disputed or doubtful measurements were missed by factors of 2 to 9.", "known_errors": "Cells' barriers scatter by a median 21% of their mean. A missed chain leaves a barrier too high, and a missed site too low. Searched twice as hard from another seed, 11 barriers under 2.8 eV moved by a mean of 7% (37% at worst). Higher ones are usually too high: 11 moved by a mean of 12% (39% at worst), mostly downwards. The RPA, at r²SCAN's structures, differed from 113 full shells' barriers by a mean of 4%, and VASP's r²SCAN from 14 barriers by 1%. In cells four times as large, 9 barriers at charge +1 moved by a mean of 1.4%, and 3 other saddles weren't found again. Real films have rarer and deeper traps, and other defects, than a few small cells do.", "film_alone": {"atoms_in_a_cell": {"Si": 32, "C": 16, "O": 48, "H": 32}, "density_g_per_cm3": 1.85, "r²SCAN_permittivity_at_Γ_as_a_median_of_three_cells": {"static": 3.51, "optical": 2.25}, "gap_at_Γ_eV": {"r²SCAN": 5.6, "r²SCAN+rVV10": 5.43, "PBEsol": 5.04, "HSE06": 6.34, "DD-PBE0": 8.67}}, "definitions": "A cell's barrier is the highest top on the lowest chain of hops found that takes the guest from its lowest site to a site at least 10 Å away, and counts from the lowest site. The search, in r²SCAN, pulled the guest from the low sites in many directions, ran elastic bands between some of them, converged the saddles that mattered, and relaxed to both sides of each. The other methods were run only at the first site and r²SCAN's one or two highest tops, so they can miss their own highest. It's that atom's own barrier, with no field and no other defect. The charge is the whole cell's, and the barrier has no correction for its images. The film's strain energy is that of its atoms as they stand, with the guest taken away, over the untouched film. Its lasting change compares the last site with the first, each emptied and relaxed. Two of the film's atoms count as bonded up to 0.33 Å over their covalent radii's sum, unless both are Si, Ge, B or P and they share two or more N, O or C neighbours. A bond is listed as broken or made only if their distance also changes by over 0.5 Å, and a metal's contacts with metals, Si or Ge aren't listed.", "this_charge's_mean_energy_over_the_stablest_at_mid-gap_eV": {"r²SCAN": 1.97, "HSE06": 2.3}, "mean_barrier_eV": {"r²SCAN": 0.62, "r²SCAN+rVV10": 0.65, "PBEsol": 0.57, "HSE06": 0.61, "DD-PBE0": 0.59}, "methods_spread_percent_of_r²SCAN's": 13, "methods_agree_on_the_cells'_order": true, "rates": {"about": "log₁₀ of the rate a second of such a move, from each method's mean barrier, with an assumed prefactor of 10¹³ a second, no field, and the film and the charge unchanged. An error of 0.2 eV is 1.5 powers of ten at 400 °C.", "100 °C": {"r²SCAN": 4.6, "r²SCAN+rVV10": 4.2, "PBEsol": 5.3, "HSE06": 4.8, "DD-PBE0": 5.0, "r²SCAN's_slowest_and_fastest_cells": [2.7, 6.7]}, "400 °C": {"r²SCAN": 8.4, "r²SCAN+rVV10": 8.1, "PBEsol": 8.7, "HSE06": 8.4, "DD-PBE0": 8.6, "r²SCAN's_slowest_and_fastest_cells": [7.3, 9.5]}}, "by_cell": {"cell 1": {"search": "106 pulls and 6 bands met 24 sites and 6 converged saddles, in 4,262 force calls, of which the last 3,578 gained little or nothing.", "barrier_eV": {"r²SCAN": 0.47, "r²SCAN+rVV10": 0.49, "PBEsol": 0.42, "HSE06": 0.49, "DD-PBE0": 0.53}, "r²SCAN": {"lowest_site": {"film's_bonds_changed": "none", "neighbours_Å": "O 2.63, O 2.72, O 2.81", "guest's_Bader_charge_e": 0.42, "cell's_moment_μB": 1.0, "guest's_Hirshfeld_moment_μB": 0.43, "film's_strain_energy_eV": 0.09, "atoms_within_3.6_Å_of_the_guest_xyz": "O 1.66 -1.70 1.12; O -0.38 0.92 2.53; O -0.87 2.60 0.63; H -0.97 -2.81 0.90; Si -0.26 2.52 2.16; O 3.14 -0.86 -0.94"}, "highest_top": {"distance_from_the_lowest_site_Å": 5.4, "film's_bonds_changed_since_then": "none", "neighbours_Å": "H 2.24, O 2.35, O 2.46, H 2.47", "guest's_Bader_charge_e": 0.49, "cell's_moment_μB": 1.0, "guest's_Hirshfeld_moment_μB": 0.35, "film's_strain_energy_eV": 0.23, "atoms_within_3.6_Å_of_the_guest_xyz": "H -0.11 -1.17 -1.91; O -1.80 -1.19 0.93; O 0.21 -0.54 2.39; H 1.78 1.42 0.96; Si -1.38 -0.98 2.52; H 1.50 2.35 -1.30; C -0.60 -1.26 -2.88; C 1.89 1.77 2.00; Si 1.16 0.54 3.18; O -3.08 -0.90 -1.31; H -0.19 -0.47 -3.50; Si -3.26 -1.41 0.21"}, "hops": [{"top_eV": 0.47, "neighbours_at_the_top_Å": "H 2.24, O 2.35, O 2.46, H 2.47", "next_site_eV": 0.12, "neighbours_there_Å": "H 2.41, O 2.44, O 2.54", "guest_moves_Å": 9.9, "film's_largest_move_Å": 0.4, "lesser_sites_passed": 2}, {"top_eV": 0.38, "neighbours_at_the_top_Å": "O 2.23, O 2.32, H 2.51", "next_site_eV": 0.34, "neighbours_there_Å": "O 2.26, O 2.31, O 2.54, O 2.75, O 2.86", "guest_moves_Å": 3.2, "film's_largest_move_Å": 0.4}], "film's_bonds_changed_at_the_end": "none", "lasting_change_in_the_film_eV": 0.0}}, "cell 2": {"search": "185 pulls and 4 bands met 21 sites and 7 converged saddles, in 5,351 force calls, of which the last 3,618 gained little or nothing.", "barrier_eV": {"r²SCAN": 0.76, "r²SCAN+rVV10": 0.77, "PBEsol": 0.68, "HSE06": 0.77, "DD-PBE0": 0.74}, "r²SCAN": {"lowest_site": {"film's_bonds_changed": "none", "neighbours_Å": "O 2.41, O 2.87", "guest's_Bader_charge_e": 0.48, "cell's_moment_μB": 1.0, "guest's_Hirshfeld_moment_μB": 0.39, "film's_strain_energy_eV": 0.09, "atoms_within_3.6_Å_of_the_guest_xyz": "O 1.77 0.80 -1.43; O -0.09 2.50 -1.41; H -0.25 -2.74 1.02; O 1.72 -1.75 -1.87; H 0.49 -0.05 3.22; Si 1.51 2.41 -1.68; Si 2.44 -0.37 -2.32; O -2.18 2.63 0.20; Si -1.64 2.91 -1.30; O 3.32 1.12 0.79"}, "highest_top": {"distance_from_the_lowest_site_Å": 8.5, "film's_bonds_changed_since_then": "none", "neighbours_Å": "H 2.46, H 2.48, O 2.52", "guest's_Bader_charge_e": 0.54, "cell's_moment_μB": 1.0, "guest's_Hirshfeld_moment_μB": 0.34, "film's_strain_energy_eV": 0.28, "atoms_within_3.6_Å_of_the_guest_xyz": "H 1.57 -0.54 1.82; H -1.87 -1.05 -1.25; O -1.71 1.78 -0.47; H 0.08 -2.64 -0.38; H 2.79 0.59 -0.59; Si -0.98 2.41 -1.80; Si -3.05 0.86 -0.25; H 0.45 2.72 1.61; O 0.48 2.85 -1.35; C -2.91 -0.68 -1.23; C 2.01 0.17 2.53; O -0.90 1.24 -2.92; O -2.15 -1.80 1.97; O -3.12 0.54 1.34; Si 2.70 1.66 1.62"}, "hops": [{"top_eV": 0.76, "neighbours_at_the_top_Å": "H 2.46, H 2.48, O 2.52", "next_site_eV": 0.08, "neighbours_there_Å": "O 2.69, O 2.77", "guest_moves_Å": 10.8, "film's_largest_move_Å": 0.4, "lesser_sites_passed": 3}], "film's_bonds_changed_at_the_end": "none", "lasting_change_in_the_film_eV": 0.0}}, "cell 3": {"search": "175 pulls and 3 bands met 16 sites and 6 converged saddles, in 4,164 force calls, until nothing was left to try.", "barrier_eV": {"r²SCAN+rVV10": 0.68, "PBEsol": 0.61, "HSE06": 0.59, "DD-PBE0": 0.52}, "r²SCAN": {"lowest_site": {"film's_bonds_changed": "none", "neighbours_Å": "O 2.38, O 2.46, O 2.49, O 2.52, O 2.65", "guest's_Bader_charge_e": 0.9, "cell's_moment_μB": 1.0, "guest's_Hirshfeld_moment_μB": 0.03, "film's_strain_energy_eV": 0.32, "atoms_within_3.6_Å_of_the_guest_xyz": "O 1.21 1.35 -1.54; O -1.82 0.27 1.64; O 0.74 -2.08 -1.16; O 0.59 0.37 2.42; O -1.21 2.10 -1.07; H -0.60 -2.46 1.74; H -1.98 -2.12 -1.04; Si -0.92 0.70 2.93; Si 0.07 2.42 -2.04; H 1.13 -2.68 1.47; O 2.74 -0.82 1.69; Si -0.04 -3.41 -0.47; C 0.15 -3.18 1.37; Si 2.70 0.86 -2.07; Si 2.17 -2.07 -1.98"}, "highest_top": {"distance_from_the_lowest_site_Å": 8.0, "film's_bonds_changed_since_then": "none", "neighbours_Å": "O 2.42, O 2.51, O 2.72, O 2.74", "guest's_Bader_charge_e": 0.73, "cell's_moment_μB": 1.0, "guest's_Hirshfeld_moment_μB": 0.18, "film's_strain_energy_eV": 0.26, "atoms_within_3.6_Å_of_the_guest_xyz": "O -2.20 0.04 -1.01; O -1.76 -1.43 1.06; O 1.91 -1.94 0.03; O -0.95 2.26 -1.23; H 1.74 0.67 2.04; O 0.50 -1.85 2.21; Si -1.89 1.24 -2.08; Si -2.86 -1.15 -0.11; Si 2.01 -1.71 1.65; C 2.62 0.02 1.97; Si -1.07 -2.19 2.33"}, "hops": [{"top_eV": 0.29, "neighbours_at_the_top_Å": "O 2.31, H 2.35, O 2.42, O 2.60", "next_site_eV": 0.2, "neighbours_there_Å": "O 2.46, O 2.54, O 2.90", "guest_moves_Å": 3.0, "film's_largest_move_Å": 0.4}, {"top_eV": 0.45, "neighbours_at_the_top_Å": "O 2.33, O 2.35, O 2.44, O 2.62, O 2.75, O 2.79", "next_site_eV": 0.37, "neighbours_there_Å": "O 2.31, O 2.42, O 2.48, O 2.80", "guest_moves_Å": 3.8, "film's_largest_move_Å": 0.2}, {"neighbours_at_the_top_Å": "O 2.42, O 2.51, O 2.72, O 2.74", "next_site_eV": 0.1, "neighbours_there_Å": "O 2.42, O 2.53", "guest_moves_Å": 5.4, "film's_largest_move_Å": 0.3}], "film's_bonds_changed_at_the_end": "none", "lasting_change_in_the_film_eV": 0.0}}}, "doubts": ["Some of these results are doubtful; see the notes after them."], "notes_on_the_results": {"doubts": ["At the lowest site in cell 3, in r²SCAN, r²SCAN+rVV10, PBEsol, HSE06 and DD-PBE0, an electron lies in the film, away from the guest.", "At the lowest site in cell 3, the program questions the state or energy in HSE06 and DD-PBE0 (gap_may_close).", "At the highest top in cell 3, in r²SCAN, r²SCAN+rVV10 and PBEsol, an electron lies in the film, away from the guest.", "At the highest top in cell 3, in HSE06, much of the spin lies in the film, away from the guest."]}, "run_times": ["further relaxations at one charge, in r²SCAN at the searches' cutoff, in our DFT code, 3 runs (129 atoms): 71 to 88 s each on one H200.", "a stretch of the search for hops, in r²SCAN at the searches' cutoff, in our DFT code, 3 runs (129 atoms): 728 to 895 s each on one H200.", "single points in r²SCAN, with the search for lower states, in our DFT code, 6 runs (128 to 129 atoms): 107 to 415 s each on 8 vCPUs (AMD EPYC, Intel Xeon).", "single points in r²SCAN, then r²SCAN+rVV10, then PBEsol, with the search for lower states, in our DFT code, 7 runs (129 atoms): 164 to 448 s each on 8 vCPUs (AMD EPYC, Intel Xeon).", "single points in HSE06, then DD-PBE0, with the search for lower states, in our DFT code, 7 runs (129 atoms): 22 to 34 s each on one H200.", "relaxations of the film with the guest taken out, in r²SCAN at the searches' cutoff, in our DFT code, 3 runs (128 atoms): 154 to 257 s each on 4 vCPUs (AMD EPYC, Intel Xeon)."]}